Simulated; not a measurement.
{"material": "amorphous Si₅₁La₃₉Ti₁₀ oxide", "family": "silicate, aluminate and oxynitride glasses", "design": {"Al": 0, "Mg": 0, "Sr": 0, "La": 39, "Y": 0, "Sc": 0, "Ta": 0, "Ti": 10, "nitrogen": 0}, "nominal_atomic_percent": {"Si": 18.18, "La": 13.9, "Ti": 3.56, "O": 64.35}, "method": "A learned potential (a NEP fitted to r²SCAN) cooled 16 melts of about 401 atoms from 3670 K at 7 K/ps in LAMMPS. Anions were kept from pairing in the melts, and any percentage of N in the name is of the anions. The densities and neighbours are the potential's, at 300 K, over the 16 that stayed amorphous. The mean coordination counts the anions around a cation, which lie within 3.2 Å of La, 2.1 Å of Si and 2.55 Å of Ti. The neighbours are counted in the same way. The rest are means over small cells, which the potential quenched faster. r²SCAN in the DFT code relaxed the atoms without spin, in a cell whose volume the potential had set, and HSE06 was run on the result. A gap lies between a cell's highest filled and lowest empty levels at Γ, so tail and defect states count. The formation energy is from the elements' crystals and O₂ and N₂ molecules, with no correction. The quench is many orders of magnitude faster than any real melt's, and the glass has no hydrogen or pores, so a deposited film may be denser or lighter. This composition may crystallise or unmix when it is really melted.", "check_against_measurements": {"summary": "This method's density was compared with 56 measurements on bulk silicate, aluminate and oxynitride glasses, of which 23 were new after the potential's last refit. It was 4% low on average and 11% low at worst, in the only glass with Ta, and a change between two glasses was off by 3.7% (root mean square). Only one glass had Ti, and every one with nitrogen also had Mg, Sr, Sc, Y or La. The number density is the same quantity over the known mean mass, so it has the same errors. No deposited film was compared, and nor was any gap, formation energy or coordination number.", "properties": {"density": {"bar": "met", "least_change_taken_as_resolved": "8%"}, "number density": {"bar": "met", "least_change_taken_as_resolved": "8%"}}}, "density_g_per_cm3": {"mean": 4.138, "standard_error": 0.019}, "atoms_per_nm3": {"mean": 68.386, "standard_error": 0.295}, "mean_coordination": {"mean": 5.4, "standard_error": 0.02}, "formation_energy_ev_per_atom": {"mean": -3.287, "standard_error": 0.008}, "r2scan_gap_ev": {"mean": 3.595, "standard_error": 0.1}, "hse06_gap_ev": {"mean": 4.927, "standard_error": 0.1}, "each_glass_density_g_per_cm3": [4.1, 4.246, 4.222, 4.216, 4.082, 4.18, 4.026, 4.103, 4.184, 4.076, 4.132, 4.158, 3.995, 4.156, 4.073, 4.251], "neighbours": {"La": {"O": {"number": 7.31, "distance_angstrom": 2.575}}, "Si": {"O": {"number": 4.004, "distance_angstrom": 1.636}}, "Ti": {"O": {"number": 5.057, "distance_angstrom": 1.94}}}, "small_cells": {"asked": 6, "relaxed": 6, "with_hse06": 6, "whose_relaxation_ended_early": 0, "with_crystalline_order": 0}, "run_times": ["a learned potential's quench at 7 K/ps in LAMMPS, 4 melts to a run, 4 runs (401 to 404 atoms): 3,723 to 3,997 s each on 4 vCPUs (AMD EPYC).", "a learned potential's quench of 6 small cells in LAMMPS (84 atoms): 286 s on 4 vCPUs (AMD EPYC).", "r²SCAN relaxation, 6 runs (79 to 84 atoms): 64 to 125 s each on 16 vCPUs (AMD EPYC).", "r²SCAN single point, 6 runs (79 to 84 atoms): 11 to 18 s each on 16 vCPUs (AMD EPYC, Intel Xeon).", "HSE06 single point, 6 runs (79 to 84 atoms): 21 to 38 s each on 16 vCPUs (AMD EPYC, Intel Xeon)."]}